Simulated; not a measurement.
{"series": "Si2H6* + I* → SiH3SiH2* + HI* on TaSi₂(10-12)", "what_changes": "the layer that covers the face", "about": "These values are gathered from the members' own records, and the series may have further members that aren't given here. A pair of members is compared in the methods that have both. The methods disagree on it if two put it in opposite orders, each by more than any stated margin, and it's otherwise too close to tell if one is within that margin. Signs are counted likewise. A percentage is null where the mean size is within the margin. Agreement between methods doesn't show that they're right.", "quantities": [{"quantity": "the top above the reactants, in eV", "methods_and_checks": ["Plane-wave PAW DFT. rev-vdW-DF2 made the structures and vibrations, from starts that learned potentials proposed, and r²SCAN+rVV10, optB88-vdW and RPBE are single points on those structures. optB88-vdW is close kin to rev-vdW-DF2, so their agreement shows little. RPBE has no dispersion, so it binds large fragments too weakly, to the slab and to each other. A star marks what is adsorbed. Energies are electronic, with no zero-point energy unless they say so. PET-MAD ran with D3 dispersion. A covered cell keeps its whole layer, and no barrier to getting through that is counted. Against 15 barriers of small molecules on Ru, Rh, Ir and NiAl, derived from measurements (three are those of functionals that match molecular beams, one of them RPBE), the mean absolute error was 0.41 eV (46% of the mean size) in rev-vdW-DF2, 0.50 (55%) in r²SCAN+rVV10, 0.35 (39%) in optB88-vdW and 0.16 (18%) in RPBE. On average rev-vdW-DF2 put the 7 from the gas 0.56 eV (77%) too low, the 5 splittings on the surface 0.29 eV (31%) too low and the 3 recombinations 0.28 eV (22%) too high. In rev-vdW-DF2, 29 differences between them of over 0.2 eV (0.87 on average) were 58% off, and 86% had the right sign. So rev-vdW-DF2 missed our pass mark (0.2 eV and 25%, with differences under 50% off and 85% right in sign). RPBE met it. Trends between faces are barely tested. No measured case had a halogen, a precursor or a large ligand, or was on Mo or a silicide. That check is of clean faces. Among spectators only two values were checked, water's binding among O on Ru and CO's barrier to burning among O on Rh (with 0.44 of a layer, against the measured 0.5), and the mean absolute error was 0.18 eV (20% of the mean size) in rev-vdW-DF2, 0.33 (37%) in r²SCAN+rVV10, 0.18 (21%) in optB88-vdW and 0.27 (30%) in RPBE. These are too few for a pass."], "members": [{"member": "none", "rev-vdW-DF2": 1.32, "r²SCAN+rVV10": 1.5, "optB88-vdW": 1.28, "RPBE": 1.07}, {"member": "I*, 10 in the cell, or 6.5 a nm²", "note": "On the lowest proposed path DFT couldn't converge this step's saddle, so the barrier is only an estimate, which may be too high or too low. Its own record lists doubts. ", "r²SCAN+rVV10": 2.85, "optB88-vdW": 2.9, "RPBE": 3.36}]}]}